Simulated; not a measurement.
{"formula": "Eu2Cu6P5", "space_group": "I4/mmm", "property": "magnetic moments under pressure", "method": {"name": "r²SCAN, from cells of slightly less and more volume with the shape and atoms relaxed, at 0 K", "program": "dft", "known_error": "In our tests of r²SCAN on three strongly magnetic metals, the net moment's fall with pressure was within 12% of the measured one in two of them, but three times too small in YFe₂, and in 29 crystals whose d ln m/d ln V was 1 or more, another meta-GGA found no magnetic order in half, and typically differed by a factor of two in the rest."}, "notes": ["The remaining notes are on the crystal's structure and ground state.", "r²SCAN puts Eu's filled 4f levels too high, which narrows the gap of a compound of divalent Eu or closes it, and its volume can be 5% too small. It also binds trivalent Eu too weakly, by about 0.6 eV for each Eu atom beyond its usual error, in our test against measurement.", "r²SCAN can choose the wrong magnetic order in a metal."], "caution": "The crystal's structure or ground state is in some doubt; see the notes after the results.", "structure": {"cell": {"a": 4.02, "c": 24.631}, "sites": [["Eu", "4e", 0, 0, 0.1487], ["Cu", "4d", 0, 0.5, 0.25], ["Cu", "8g", 0, 0.5, 0.0523], ["P", "2a", 0, 0, 0], ["P", "4e", 0, 0, 0.302], ["P", "4e", 0, 0, 0.3953]], "relaxed_in": "r²SCAN", "starting_structure": "a measured one from the Crystallography Open Database"}, "values": {"log_moment_slope_with_log_volume": 0.06, "hydrostatic_bulk_modulus_GPa": 105}, "ground_state": {"method": "r²SCAN", "program": "dft", "energy_above_hull_meV_per_atom": 0, "magnetic_order": "ferromagnetic", "kind_of_order_is_decided_in_this_method": false}, "notes_on_the_results": {"notes": ["With 2% less and more volume (steps of 0.02 in ln V), and the shape and atoms relaxed, in the same magnetic order, the pressure changes by +2.21 and −2.00 GPa, which is a bulk modulus of 105 GPa. Each 1% of volume changes a by 0.33% and c by 0.33%.", "The integral of the spin density's size, which is 1.10 μB per atom, changes by −0.11% when squeezed and by +0.12% when stretched, so d ln m/d ln V is 0.06. The net moment changes by −0.014 and +0.016 μB per formula unit.", "The remaining notes are on the crystal's structure and ground state.", "The magnetic order is undecided, since the lowest states are too close to rank with confidence."]}, "run_times": {"this_property": ["r²SCAN relaxation in a fixed cell, 5 runs (13 atoms, 576 k-points, spin-polarised): from 28 s (3 steps) to 44 s (4 steps) on 16 vCPUs (AMD EPYC), summing to 3.1 min."]}}